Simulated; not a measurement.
{"formula": "RuO2", "space_group": "P4_2/mnm", "property": "relaxed structure and ground state", "method": {"name": "LAK", "program": "VASP 6.6.1", "in_general": "The crystal is relaxed with density functional theory in VASP, a plane-wave PAW code, using LAK, a meta-GGA functional, with spin. DFT starts from a learned potential's guess (PET-MAD or PET-OMat) where that lies near the starting structure, and from the starting structure too where the guess goes far. A few collinear magnetic orders are tried wherever a moment survives, and the relaxation keeps the starting symmetry unless such an order lowers it. All this is at 0 K, for perfectly ordered crystals, without zero-point energy, spin–orbit coupling, a Hubbard U or long-range dispersion forces. VASP gives the energies, forces and stresses, and our own optimiser moves the atoms and the cell, with the stress corrected for the finite cutoff.", "caveats": ["The ground state's runs didn't search the filling of the open d or f shell, so a state of lower energy, perhaps with a gap, may have been missed."]}, "caution": "Some of these results are doubtful; see the notes after them.", "values": {"volume_Å3_per_atom": 10.91, "density_g_per_cm3": 6.75, "formation_energy_eV_per_atom": -1.358, "band_gap_eV": 0.0, "magnetic_order": "antiferromagnetic", "net_spin_moment_μB_per_formula_unit": 0.0, "largest_atomic_spin_moment_μB": 0.96}, "structure": {"cell": {"a": 4.558, "c": 3.151}, "sites": [["Ru", "2a", 0, 0, 0], ["O", "4f", 0.3041, 0.3041, 0]], "relaxed_in": "LAK", "starting_structure": "a measured one from the Crystallography Open Database", "before_relaxation": {"space_group": "P4_2/mnm", "cell": {"a": 4.492, "c": 3.107}, "sites": [["Ru", "2a", 0, 0, 0], ["O", "4f", 0.3058, 0.3058, 0]]}}, "measured": ["Measured at an unlisted temperature: a = 4.492 Å and c = 3.107 Å (Baur and Khan, Acta Crystallographica B, 1971; COD 9007541). The relaxed volume is 4.4% larger. In the measured cell, the relaxed fractional coordinates put every atom within 0.02 Å of its measured place."], "notes_on_the_results": {"notes": ["Relaxed RuO₂: space group P4_2/mnm, 6 atoms in the primitive cell, 10.91 Å³ per atom, 6.75 g/cm³", "Neighbours: Ru has 6 O (2 at 1.96 and 4 at 2.02 Å) [RuO₆ octahedron, angles 77 to 103°]. O has 3 Ru (1 at 1.96 and 2 at 2.02 Å). The shortest Ru–Ru distance is 3.15 Å.", "Formation energy: −1.358 eV per atom, from hcp Ru (space group P6_3/mmc) and O₂ molecules.", "Magnetism: antiferromagnetic, with no net moment. Spins are parallel out to 3.15 Å, and opposed in all of the Ru–Ru pairs at 3.59 Å and in none at 4.56 Å. The spins form alternating (100) layers, 2.3 Å apart. The moments within atomic spheres, whose radii are about 0.4 of each atom's shortest bond and so grow with it, are Ru ±0.96 μB.", "This is the lowest state found from 11 collinear starts. On the structure relaxed from parallel spins, rougher runs with fewer k-points give the states these energies in meV per Ru, by the share of Ru–Ru pairs that are opposed: this order (none at 3.15 Å, all at 3.57 Å and none at 4.53 Å), −107; half at 3.15 Å, 3/4 at 3.57 Å and none at 4.53 Å, −94; all at 3.15 Å, half at 3.57 Å and all at 4.53 Å, −88; all at 3.15 Å, half at 3.57 Å and none at 4.53 Å, −86; no moments, 0. With each relaxed and with the full k-points, this state lies 110 meV per Ru below the state without moments. The list leaves out further states, from −85 up.", "By our own fit to the orders' energies, the Ru–Ru pairs at 3.15 Å favour opposed spins, yet this order has them parallel. So a non-collinear order, which this search leaves out, may be lower.", "Band gap (LAK): none, so it is a metal. The density of states at the Fermi level, averaged over about 0.1 eV, is 0.31 per eV per atom."], "on_the_method": {"caveats": ["By our own fit to the orders' energies, the Ru–Ru pairs at 3.15 Å favour opposed spins, yet this order has them parallel. So a non-collinear order, which this search leaves out, may be lower."]}}, "run_times": {"this_calculation": ["VASP, LAK single point, 14 runs: from 38 s (6 atoms, 192 k-points, light settings) to 12 min (24 atoms, 64 k-points, spin-polarised, light settings) on 4 vCPUs, summing to 52 min.", "VASP, LAK single point, 2 runs (spin-polarised): 1.7 min (6 atoms, 648 k-points) and 6.1 min (24 atoms, 48 k-points, light settings) on 16 vCPUs.", "The learned potential PET-OMat, finite-difference Hessian to precondition DFT's relaxation, 9 runs: from 9 s (6 atoms) to 14 s (24 atoms) on 4 vCPUs (AMD EPYC), summing to 94 s.", "VASP, LAK relaxation, 2 runs (6 atoms, 300 k-points, spin-polarised, 4 steps): 6.9 to 7.5 min each on 4 vCPUs (Intel Xeon).", "VASP, LAK relaxation, 6 runs (spin-polarised): from 2.6 min (6 atoms, 300 k-points, 3 steps) to 14 min (12 atoms, 160 k-points, 4 steps) on 16 vCPUs (AMD EPYC), summing to 30 min.", "VASP, LAK relaxation (24 atoms, 96 k-points, spin-polarised, 4 steps): 21 min on 32 vCPUs (Intel Xeon).", "VASP, LAK single point with band energies (6 atoms, 648 k-points, bands at 1,216 k-points, spin-polarised): 16 min on 16 vCPUs (Intel Xeon).", "Together these used 30 vCPU-hours."]}}